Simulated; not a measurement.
{"formula": "Na3Hg2IrO6", "space_group": "C2/m", "property": "altermagnetism and spin splitting", "method": {"name": "r²SCAN", "program": "dft", "known_error": "Its classing of a given order agreed with a second analysis for all 137 antiferromagnets in our tests, so it is as sure as the calculated order and structure."}, "notes": ["These values belong to the calculated collinear order, which may well not be the real one, and another order would have others.", "In the calculated order, spins are opposed in all of the Ir–Ir pairs at 5.66 Å and in none at 5.85 Å. The real crystal's pattern can be another.", "The values leave out spin–orbit coupling.", "The remaining notes are on the crystal's structure and ground state.", "Without a U, r²SCAN can turn an insulating oxide or halide with moments into a metal.", "The magnetic orders were compared without spin–orbit coupling, which is strong on Ir, and can change which is lowest.", "r²SCAN can give a metal moments that are too large, or that the real one lacks, and can choose the wrong order."], "caution": "The crystal's structure or ground state is in some doubt; see the notes after the results.", "structure": {"cell": {"a": 6, "b": 10.042, "c": 5.662, "beta": 113.79}, "sites": [["Na", "2a", 0, 0, 0], ["Na", "4g", 0, 0.3314, 0], ["Hg", "4h", 0, 0.1686, 0.5], ["Ir", "2d", 0, 0.5, 0.5], ["O", "4i", 0.2924, 0, 0.6923], ["O", "8j", 0.2052, 0.359, 0.7266]], "relaxed_in": "r²SCAN", "starting_structure": "a calculated one, made by putting other elements into a structure from the Materials Project or the Crystallography Open Database and relaxing it with the learned potential PET-OMat"}, "values": {"is_altermagnet": false, "largest_spin_moment_within_a_sphere_μB": 0.84}, "ground_state": {"method": "r²SCAN", "program": "dft", "energy_above_hull_meV_per_atom": 49, "magnetic_order": "antiferromagnetic"}, "notes_on_the_results": {"notes": ["It isn't an altermagnet, since a translation takes one spin's atoms to the other's, which makes the two spins' bands the same at every k-point. None of the orders that were searched is one.", "The remaining notes are on the crystal's structure and ground state.", "By the formula's charges, its Ir has four 5d electrons, and in an octahedron spin–orbit coupling usually leaves such an ion with no moment (J = 0). So the real crystal may well have no moments on Ir, and no order of them. In our tests K₂OsBr₆ and Ba₂YIrO₆ kept their moments even with the coupling, though both are really non-magnetic (Warzanowski et al., doi:10.1103/PhysRevB.108.125120, 2023; and Hammerath et al., arXiv:1707.06027, 2017)."]}}